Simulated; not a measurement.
{"series": "Core levels of the products of the adsorption of the compounds MF3 on α-cristobalite SiO₂(101) with 4.9 Si–CH₃ per nm²", "what_changes": "the central atom M", "about": "These values are gathered from the members' own records, and the series may have further members that aren't given here. A pair of members is compared in the methods that have both. The methods disagree on it if two put it in opposite orders, each by more than any stated margin, and it's otherwise too close to tell if one is within that margin. Signs are counted likewise. A percentage is null where the mean size is within the margin. Agreement between methods doesn't show that they're right.", "quantities": [{"quantity": "F 1s binding energy from the clean face's vacuum level, in eV", "methods_and_checks": ["Plane-wave PAW DFT in VASP 6.6.1, as the difference of total energies with and without a core hole, corrected on a surface for the hole's periodic images. Each functional takes the same structure, which r²SCAN+rVV10 in our DFT code relaxed, mostly from a learned potential's proposal. Each element's binding energies are tied to one measured line, so the functionals' agreement on their size shows little, and it's their changes between members that test them. The runs have a frozen core, and on our test molecules r²SCAN's 2p shifts of Al, Si, P and S were on average 6 to 7% larger than all-electron PySCF's, by up to 0.6 eV, and some metals' were off by as large a share or more. A small shift whose initial- and final-state parts nearly cancel can be off by a larger one. A member with unlike atoms of an element gives the sort that its note names. Unless the quantity names an element, that atom can be of another element from one member to the next, as the one that binds comes first. Outside metals each face has its own zero, its vacuum level, so a change of binding energy between faces includes that of their potentials, and spectra wouldn't show it as it stands. Members can differ in their site and coverage, and their own records have the known errors."], "members": [{"member": "NF3", "note": "1s of F, bonded to Si of the surface; its sort is unchecked against measurements", "r²SCAN": 691.6, "HSE06": 691.51, "PBEsol": 691.49}, {"member": "ClF3", "note": "1s of F, bonded to Si of the surface; its sort is unchecked against measurements", "r²SCAN": 691.83, "HSE06": 691.75, "PBEsol": 691.74}], "agreement": {"margin": 0.1, "all methods": {"on_each_member's_sign": {"agree": 2, "disagree": 0}, "on_each_pair's_order": {"agree": 1, "disagree": 0}}, "HSE06 against r²SCAN": {"on_each_member's_sign": {"agree": 2, "disagree": 0}, "on_each_pair's_order": {"agree": 1, "disagree": 0}, "mean_difference": -0.085, "mean_absolute_difference_as_percent_of_the_mean_size": 0.0, "mean_absolute_difference_in_changes_between_members_as_percent_of_their_mean_size": 4.3}, "PBEsol against r²SCAN": {"on_each_member's_sign": {"agree": 2, "disagree": 0}, "on_each_pair's_order": {"agree": 1, "disagree": 0}, "mean_difference": -0.1, "mean_absolute_difference_as_percent_of_the_mean_size": 0.0, "mean_absolute_difference_in_changes_between_members_as_percent_of_their_mean_size": 8.7}}}, {"quantity": "shift of the named atom's line from the free molecule's, in eV", "methods_and_checks": ["Plane-wave PAW DFT in VASP 6.6.1, as the difference of total energies with and without a core hole, corrected on a surface for the hole's periodic images. Each functional takes the same structure, which r²SCAN+rVV10 in our DFT code relaxed, mostly from a learned potential's proposal. Each element's binding energies are tied to one measured line, so the functionals' agreement on their size shows little, and it's their changes between members that test them. The runs have a frozen core, and on our test molecules r²SCAN's 2p shifts of Al, Si, P and S were on average 6 to 7% larger than all-electron PySCF's, by up to 0.6 eV, and some metals' were off by as large a share or more. A small shift whose initial- and final-state parts nearly cancel can be off by a larger one. A member with unlike atoms of an element gives the sort that its note names. Unless the quantity names an element, that atom can be of another element from one member to the next, as the one that binds comes first. Outside metals each face has its own zero, its vacuum level, so a change of binding energy between faces includes that of their potentials, and spectra wouldn't show it as it stands. Members can differ in their site and coverage, and their own records have the known errors."], "members": [{"member": "NF3", "note": "1s of F, bonded to Si of the surface; counted from free NF3's F bonded to N; its sort is unchecked against measurements", "r²SCAN": -3.2, "HSE06": -3.34, "PBEsol": -3.28}, {"member": "ClF3", "note": "1s of F, bonded to Si of the surface; counted from free ClF3's F bonded to Cl (the mean of 3 such atoms, at 693.16 eV in r²SCAN, which lie from 692.35 to 694.77); its sort is unchecked against measurements", "r²SCAN": -1.33, "HSE06": -1.36, "PBEsol": -1.43}], "agreement": {"margin": 0.1, "all methods": {"on_each_member's_sign": {"agree": 2, "disagree": 0}, "on_each_pair's_order": {"agree": 1, "disagree": 0}}, "HSE06 against r²SCAN": {"on_each_member's_sign": {"agree": 2, "disagree": 0}, "on_each_pair's_order": {"agree": 1, "disagree": 0}, "mean_difference": -0.085, "mean_absolute_difference_as_percent_of_the_mean_size": 3.8, "mean_absolute_difference_in_changes_between_members_as_percent_of_their_mean_size": 5.9}, "PBEsol against r²SCAN": {"on_each_member's_sign": {"agree": 2, "disagree": 0}, "on_each_pair's_order": {"agree": 1, "disagree": 0}, "mean_difference": -0.09, "mean_absolute_difference_as_percent_of_the_mean_size": 4.0, "mean_absolute_difference_in_changes_between_members_as_percent_of_their_mean_size": 1.1}}}, {"quantity": "shift from the substrate's own line, of a surface atom that the species has changed, in eV", "methods_and_checks": ["Plane-wave PAW DFT in VASP 6.6.1, as the difference of total energies with and without a core hole, corrected on a surface for the hole's periodic images. Each functional takes the same structure, which r²SCAN+rVV10 in our DFT code relaxed, mostly from a learned potential's proposal. Each element's binding energies are tied to one measured line, so the functionals' agreement on their size shows little, and it's their changes between members that test them. The runs have a frozen core, and on our test molecules r²SCAN's 2p shifts of Al, Si, P and S were on average 6 to 7% larger than all-electron PySCF's, by up to 0.6 eV, and some metals' were off by as large a share or more. A small shift whose initial- and final-state parts nearly cancel can be off by a larger one. A member with unlike atoms of an element gives the sort that its note names. Unless the quantity names an element, that atom can be of another element from one member to the next, as the one that binds comes first. Outside metals each face has its own zero, its vacuum level, so a change of binding energy between faces includes that of their potentials, and spectra wouldn't show it as it stands. Members can differ in their site and coverage, and their own records have the known errors."], "members": [{"member": "NF3", "note": "2p3/2 of surface Si bonded to 3 O, and to F of the species; its sort is unchecked against measurements", "r²SCAN": 0.66, "HSE06": 0.68, "PBEsol": 0.63}, {"member": "ClF3", "note": "2p3/2 of surface Si bonded to 3 O, and to F of the species; its sort is unchecked against measurements", "r²SCAN": 0.78, "HSE06": 0.81, "PBEsol": 0.76}], "agreement": {"margin": 0.1, "all methods": {"on_each_member's_sign": {"agree": 2, "disagree": 0}, "on_each_pair's_order": {"agree": 1, "disagree": 0}}, "HSE06 against r²SCAN": {"on_each_member's_sign": {"agree": 2, "disagree": 0}, "on_each_pair's_order": {"agree": 1, "disagree": 0}, "mean_difference": 0.025, "mean_absolute_difference_as_percent_of_the_mean_size": 3.5, "mean_absolute_difference_in_changes_between_members_as_percent_of_their_mean_size": 8.3}, "PBEsol against r²SCAN": {"on_each_member's_sign": {"agree": 2, "disagree": 0}, "on_each_pair's_order": {"agree": 1, "disagree": 0}, "mean_difference": -0.025, "mean_absolute_difference_as_percent_of_the_mean_size": 3.5, "mean_absolute_difference_in_changes_between_members_as_percent_of_their_mean_size": 8.3}}}]}